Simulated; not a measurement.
{"formula": "Cs2HgPtCl6", "space_group": "I4/mmm", "property": "effective masses", "method": {"name": "r²SCAN+rVV10 without spin–orbit coupling or phonons, as the bare bands' conductivity masses, averaged over each edge's carriers at 300 K", "program": "The DFT code and BoltzTraP2 26.3.1", "known_error": "In our tests against HSE06 with spin–orbit coupling, r²SCAN's mean masses were 8% off for the electrons of 12 semiconductors and 13% off for the holes of nine, which were mostly too light."}, "notes": ["A carrier's mass is the harmonic mean over directions.", "The distance to the next band is the least at one k-point, among the states within 0.1 eV of the edge.", "Spin–orbit coupling on its heavy atoms can change the masses markedly.", "Coordinates of k are in the reciprocal axes of the conventional cell.", "The remaining notes are on the crystal's structure and ground state.", "In our tests on compounds of Rh, Ir, Pd, Pt or Au with oxygen or a halogen, the gap in r²SCAN+rVV10 was typically 30 to 50% narrower than HSE06's, which may itself be too wide.", "With spin–orbit coupling a gap in r²SCAN+rVV10 is usually too narrow, so it needn't be nearer the real one than the gap without."], "structure": {"cell": {"a": 7.416, "c": 10.703}, "sites": [["Cs", "4d", 0, 0.5, 0.25], ["Hg", "2a", 0, 0, 0], ["Pt", "2b", 0, 0, 0.5], ["Cl", "4e", 0, 0, 0.2194], ["Cl", "8h", 0.2795, 0.2795, 0]], "relaxed_in": "r²SCAN+rVV10", "starting_structure": "a calculated one, made by putting other elements into a structure from the Materials Project or the Crystallography Open Database and relaxing it with the learned potential PET-OMat"}, "values": {"electron_mass_mₑ": 0.46, "electron_masses_by_direction_mₑ": {"in the ab plane": 1.1, "along c": 0.21}, "electron_density_of_states_mass_mₑ": 1.0, "effective_density_of_conduction_states_at_300_K_per_cm3": 2.5e+19, "conduction_bottom_at": "zone-boundary point k = (0.5, 0.5, 0.5)", "distance_to_the_next_conduction_band_eV": 2.03, "hole_mass_mₑ": 0.74, "hole_masses_by_direction_mₑ": {"in the ab plane": 8.0, "along c": 0.26}, "hole_density_of_states_mass_mₑ": 4.3, "effective_density_of_valence_states_at_300_K_per_cm3": 2.2e+20, "valence_top_at": "near k = (0, 0, 0.4)", "distance_to_the_next_valence_band_eV": 0.22}, "ground_state": {"method": "r²SCAN+rVV10", "program": "dft", "energy_above_hull_meV_per_atom": 31, "magnetic_order": "none"}, "run_times": {"this_property": ["r²SCAN+rVV10 single point with band energies, 2 runs (10 atoms, 3×3×3 k-mesh): 5 s (bands at 1 k-point) and 6 s (bands at 27 k-points) on 4 vCPUs (AMD EPYC).", "r²SCAN+rVV10 single point with band energies, 5 runs (10 atoms, 3×3×3 k-mesh): from 5 s (bands at 155 k-points) to 14 s (bands at 320 k-points) on 16 vCPUs, summing to 47 s.", "BoltzTraP2, band interpolation and Boltzmann transport (10 atoms, 5 bands, 659 irreducible k-points): 17 s on 4 vCPUs (AMD EPYC).", "Together these used 14 vCPU-minutes."]}}